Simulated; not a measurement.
{"formula": "In4SeS3", "space_group": "Pmn2_1", "property": "effective masses", "method": {"name": "r²SCAN+rVV10 without spin–orbit coupling or phonons, as the bare bands' conductivity masses, averaged over each edge's carriers at 300 K", "program": "The DFT code and BoltzTraP2 26.3.1", "known_error": "In our tests against HSE06 with spin–orbit coupling, r²SCAN's mean masses were 8% off for the electrons of 12 semiconductors and 13% off for the holes of nine, which were mostly too light."}, "notes": ["The layers lie in the ac plane.", "A carrier's mass is the harmonic mean over directions.", "The distance to the next band is the least at one k-point, among the states within 0.1 eV of the edge.", "Coordinates of k are in the reciprocal axes of the conventional cell."], "caution": "Some of these results are doubtful; see the notes after them.", "values": {"electron_mass_mₑ": 0.46, "electron_masses_by_direction_mₑ": {"along a": 0.3, "along b": 0.46, "along c": 0.97}, "electron_mass_within_layers_mₑ": 0.46, "electron_density_of_states_mass_mₑ": 0.5, "effective_density_of_conduction_states_at_300_K_per_cm3": 8.9e+18, "conduction_bottom_at": "zone-boundary point k = (0, 0.5, 0)", "distance_to_the_next_conduction_band_eV": 0.59, "hole_mass_mₑ": 1.1, "hole_masses_by_direction_mₑ": {"along a": 0.73, "along b": 1.0, "along c": 2.6}, "hole_mass_within_layers_mₑ": 1.1, "hole_density_of_states_mass_mₑ": 2.2, "effective_density_of_valence_states_at_300_K_per_cm3": 8e+19, "valence_top_at": "Γ", "distance_to_the_next_valence_band_eV": 0.0}, "structure": {"cell": {"a": 7.869, "b": 9.599, "c": 6.394}, "sites": [["In", "2a", 0, 0.1213, 0], ["In", "2a", 0, 0.8678, 0.4901], ["In", "4b", 0.2257, 0.3443, 0.4647], ["Se", "2a", 0, 0.8606, 0.8985], ["S", "2a", 0, 0.1163, 0.3907], ["S", "4b", 0.2444, 0.2649, 0.8923]], "relaxed_in": "r²SCAN+rVV10", "starting_structure": "a calculated one from the Alexandria database"}, "ground_state": {"method": "r²SCAN+rVV10", "program": "dft", "energy_above_hull_meV_per_atom": 143, "magnetic_order": "none"}, "notes_on_the_results": {"notes": ["HSE06 puts the valence top at zone-boundary point k = (0, 0, 0.5), so the holes' masses may differ from these.", "The remaining notes are on the crystal's structure and ground state.", "At its size, the gap in r²SCAN+rVV10 is typically 20 to 40% too narrow, by our tests, and can be under half the real one."]}, "run_times": {"this_property": ["r²SCAN+rVV10 single point with band energies, 6 runs (16 atoms, 24 k-points): from 38 s (bands at 30 k-points) to 2.8 min (bands at 320 k-points) on 16 vCPUs, summing to 11 min.", "r²SCAN+rVV10 single point with band energies (16 atoms, 24 k-points, bands at 1 k-point): 19 s on 4 vCPUs (AMD EPYC).", "BoltzTraP2, band interpolation and Boltzmann transport (16 atoms, 5 bands, 676 irreducible k-points): 21 s on 4 vCPUs (AMD EPYC).", "Together these used 2.9 vCPU-hours."]}}